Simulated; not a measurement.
{"formula": "Ca2Ag3Sn4", "space_group": "Fmmm", "property": "plasma frequency and Fermi velocity", "method": {"name": "r²SCAN", "program": "The DFT code and BoltzTraP2 26.3.1", "known_error": "In our tests on 28 metals, its plasma frequencies missed the measured ones by 13% in the median and were mostly too high, most of all in the magnets Fe and FeSn, at 1.7 and 2.6 times the measured."}, "notes": ["BoltzTraP2 interpolated the bands from 1144 irreducible k-points. The sums over the Fermi surface are at 300 K, without spin–orbit coupling. The plasma frequency is Drude's, unscreened. All electrons are taken to have one mean free path λ, which isn't calculated. Correlations that make electrons heavier are left out.", "The remaining notes are on the crystal's structure and ground state.", "r²SCAN puts grey tin, the reference for Sn, about 0.1 eV per atom too far below white tin, the metal (against the real difference in Mehl et al., arXiv:2010.07168). So a metal's formation energy can be about 0.1 eV too high for each Sn atom, as our fit to measured intermetallics also finds, with a wide scatter. That changes its energy above the hull only where elemental Sn is a competing phase."], "values": {"plasma_frequency_eV": 4.43, "rms_fermi_velocity_1e5_m_per_s": 6.91, "resistivity_times_mean_free_path_1e-16_ohm_m2": 18.0, "lowest_plasma_frequency_eV": 4.04, "highest_plasma_frequency_eV": 4.92, "resistivity_times_mean_free_path_along_best_axis_1e-16_ohm_m2": 14.6, "resistivity_times_mean_free_path_along_worst_axis_1e-16_ohm_m2": 21.2}, "structure": {"cell": {"a": 5.841, "b": 10.625, "c": 14.074}, "sites": [["Ca", "8i", 0, 0, 0.3617], ["Ag", "4a", 0, 0, 0], ["Ag", "8e", 0.25, 0.25, 0], ["Sn", "16m", 0, 0.1633, 0.1627]], "relaxed_in": "r²SCAN", "starting_structure": "a calculated one from the Alexandria database"}, "ground_state": {"method": "r²SCAN", "program": "dft", "energy_above_hull_meV_per_atom": 130, "magnetic_order": "none"}, "notes_on_the_results": {"notes": ["The plasma frequency is 4.92 eV along b, 4.27 along c and 4.04 along a, with a root mean square of 4.43. On their own k-mesh, these sums have 0.38 states per eV and atom at the Fermi level.", "The resistivity times λ is 14.6 × 10⁻¹⁶ Ω m² along b, 19.7 along c and 21.2 along a, with a harmonic mean of 18.0."]}, "run_times": {"this_property": ["r²SCAN single point with band energies, 7 runs (9 atoms, 240 k-points): from 10 s (bands at 95 k-points) to 24 s (bands at 1,144 k-points) on 16 vCPUs (AMD EPYC), summing to 2.0 min.", "BoltzTraP2, band interpolation and Boltzmann transport, 4 runs (9 atoms, 6 bands): from 8 s (95 irreducible k-points) to 15 s (475 irreducible k-points) on 4 vCPUs (Intel Xeon), summing to 45 s.", "Together these used 36 vCPU-minutes."]}}